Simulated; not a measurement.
{"formula": "CsYbF3", "space_group": "Pm-3m", "property": "Seebeck coefficient against doping and temperature", "of": {"carriers": "holes"}, "method": {"name": "Boltzmann equation at a constant relaxation time, on r²SCAN's bands with spin–orbit coupling", "program": "The DFT code and BoltzTraP2 26.3.1", "known_error": "In our tests on six undoped semimetals at 300 K, it had the wrong sign in four, and missed the measured coefficients by 9 to 177 μV/K. In later tests with the DFT code on ScAs and WSi₂, whose bands overlap by over 1 eV, it had the right signs, and missed their small coefficients by up to 7 μV/K. In our tests on 18 doped crystals with gaps under 1 eV in r²SCAN, it missed 76 measured coefficients by 24 μV/K in the median, and nine in ten by under 100."}, "notes": ["BoltzTraP2 interpolated the bands from 205 k-points that symmetry leaves distinct, and misses further points near the edges by about 2 meV.", "The undoped values hang on the gap, and the coefficient above all on the assumption that electrons and holes have the same relaxation time.", "Each mass is that of one parabolic band with as many holes and the same conductivity or Seebeck coefficient. Those are of the holes alone, and count the undoped crystal's own among them.", "While one sign of carrier conducts, the coefficient depends on how the relaxation time changes with energy, and not on its length. The second set of values has scattering in proportion to the density of states, which in doped crystals missed measurements by more, nearly always falling short, and sometimes had the wrong sign.", "Doping only moves the Fermi level in the static crystal's bands, which is crude at 10²¹ per cm³. Phonon drag and polarons are left out, and whether the crystal can be so doped or so heated isn't calculated.", "The remaining notes are on the crystal's structure and ground state.", "r²SCAN binds trivalent Yb too weakly, by about 0.6 eV for each Yb atom beyond its usual error, and divalent YbCl₂ by 0.4, in our tests against measurement."], "caution": "Some of these results are doubtful; see the notes after them.", "values": {"net_doping_per_cm3": [1e+18, 1e+19, 1e+20, 1e+21], "seebeck_coefficient_microvolt_per_K": {"300 K": [-40, -40, -41, -46], "600 K": [-35, -35, -36, -41], "900 K": [-41, -42, -42, -45]}, "seebeck_coefficient_with_scattering_by_density_of_states_microvolt_per_K": {"300 K": [-69, -70, -74, -108], "600 K": [-32, -32, -33, -47], "900 K": [-26, -26, -27, -35]}, "conductivity_over_relaxation_time_1e18_per_ohm_m_s": {"300 K": [33, 33, 33, 29], "600 K": [45, 45, 45, 41], "900 K": [55, 55, 54, 50]}, "undoped_seebeck_coefficient_microvolt_per_K": {"300 K": -40, "600 K": -35, "900 K": -41}, "undoped_seebeck_coefficient_with_scattering_by_density_of_states_microvolt_per_K": {"300 K": -69, "600 K": -32, "900 K": -26}, "undoped_conductivity_over_relaxation_time_1e18_per_ohm_m_s": {"300 K": 33, "600 K": 45, "900 K": 55}, "undoped_carriers_of_each_sign_per_cm3": {"300 K": 6.6e+20, "600 K": 9.2e+20, "900 K": 1.2e+21}, "fermi_level_below_the_valence_band_top_eV": {"300 K": [-0.06, -0.06, -0.05, -0.03], "600 K": [-0.15, -0.15, -0.15, -0.12], "900 K": [-0.24, -0.24, -0.24, -0.2]}, "conductivity_mass_in_electron_masses": {"300 K": [11, 11, 11, 12], "600 K": [27, 27, 27, 28], "900 K": [41, 41, 41, 42]}, "seebeck_mass_in_electron_masses": {"300 K": [17, 17, 17, 17], "600 K": [16, 16, 16, 16], "900 K": [13, 13, 13, 13]}, "gap_of_these_bands_eV": 0.0}, "structure": {"cell": {"a": 4.591}, "sites": [["Cs", "1a", 0, 0, 0], ["Yb", "1b", 0.5, 0.5, 0.5], ["F", "3c", 0, 0.5, 0.5]], "relaxed_in": "r²SCAN", "starting_structure": "a calculated one from the Materials Project"}, "ground_state": {"method": "r²SCAN", "program": "dft", "energy_above_hull_meV_per_atom": 4, "magnetic_order": "none"}, "notes_on_the_results": {"notes": ["The undoped crystal's own electrons and holes change the coefficient by 10 μV/K or more up to 10²¹ per cm³ at 300 K, up to 10²¹ at 600 K and up to 10²¹ at 900 K, and the second set's often at heavier doping and lower temperature too. Those values, of which some even have their sign reversed, hang on the gap, and on giving electrons and holes the same relaxation time. r²SCAN can close a real gap. HSE06 gives these bands a gap of 1.18 eV.", "The holes are so heavy that they may hop rather than move in bands, which the calculation assumes.", "The bands have next to no gap or overlap, against a gap or overlap of under 0.05 eV without spin–orbit coupling. A narrow gap or an overlap can change much with the method, and these results with it. r²SCAN puts empty f bands too low and filled ones too high, so these results would be unreliable if the narrow f bands of Yb lay near a band edge, which this calculation doesn't tell.", "Within 0.3 eV of their top, the valence bands have maxima at a point near k = (0.2, 0, 0) (one valley), at Γ (one valley, 0.04 eV lower) and at a point near k = (0.19, 0.01, 0) (one valley, 0.05 eV lower). Here k is in the reciprocal axes of the conventional cell. Valleys with a barrier of under 15 meV between them count as one.", "The holes are so heavy that their band is probably the f band of Yb, so these values are unreliable.", "If the real crystal has a gap, even HSE06 may leave it too narrow or closed, since the structure was relaxed without one, which can move the bonds that set it.", "No doping that was calculated gives the coefficient the carriers' own sign, so they have no power factor.", "The remaining notes are on the crystal's structure and ground state.", "r²SCAN puts ytterbium's filled 4f states too high, which often closes a gap. In that functional the crystal's electrons nearly fill whole bands, so the real one may well be a semiconductor.", "Spin–orbit coupling takes the ground state's density of states at the Fermi level from 0.28 to 0.00 per eV per atom."]}, "run_times": {"this_property": ["r²SCAN+SOC single point with band energies (5 atoms, 9×9×9 k-mesh, bands at 28 k-points): 21 s on 4 vCPUs (Intel Xeon).", "r²SCAN+SOC single point with band energies, 3 runs (5 atoms, 9×9×9 k-mesh): from 7 s (bands at 46 k-points) to 12 s (bands at 109 k-points) on 16 vCPUs (AMD EPYC), summing to 27 s.", "BoltzTraP2, band interpolation and Boltzmann transport (5 atoms, 7 bands, 205 irreducible k-points): 15 s on 4 vCPUs (Intel Xeon).", "BoltzTraP2, band interpolation and search for valleys (5 atoms, 7 bands, 205 irreducible k-points): 17 s on 4 vCPUs (Intel Xeon).", "Together these used 11 vCPU-minutes."]}}